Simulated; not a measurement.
{"material": "amorphous Zr₆₅Ti₂₂Ta₁₃ oxide", "nominal_atomic_percent": {"O": 67.37, "Ta": 4.24, "Ti": 7.18, "Zr": 21.21}, "how_its_cells_were_made": "The learned potential PET-MAD-S 1.6 cooled 6 melts of about 98 atoms (starting temperature 3300 to 4000 K) at 72 to 88 K/ps, with its pressure corrected to DFT's, to 45% of their starting temperature, and then to 300 K in a few ps. VASP, in r²SCAN+rVV10 without spin, then relaxed each glass's atoms and volume at 0 K. Springs kept the hot anions from pairing. So fast a quench leaves more disorder than a real glass has, and the composition may really crystallise or unmix.", "cell": "Number 3 of 6. One cell's values scatter about the glass's.", "atoms_in_the_cell": {"O": 66, "Ta": 4, "Ti": 7, "Zr": 21}, "structure": {"method": "A learned potential's quench, last relaxed in r²SCAN+rVV10 by our DFT code.", "cubic_cell_side_angstrom": 10.528, "positions_angstrom": {"O": [[5.41, 0.85, 8.69], [4.85, 4.03, 7.26], [6.51, 6.31, 6.67], [8.32, 6.23, 4.97], [6.0, 4.19, 2.14], [4.32, 5.36, 10.51], [2.42, 3.7, 0.89], [7.89, 0.73, 9.21], [2.24, 8.09, 6.72], [10.23, 2.3, 0.92], [2.88, 7.6, 9.99], [0.92, 10.43, 0.5], [4.45, 7.45, 5.22], [5.76, 9.66, 0.22], [10.5, 7.7, 2.68], [2.54, 5.52, 5.96], [1.22, 2.57, 3.1], [10.15, 3.86, 7.95], [5.38, 9.1, 3.23], [0.52, 9.64, 8.22], [2.28, 4.23, 8.69], [8.63, 3.16, 2.91], [8.83, 6.2, 8.24], [0.62, 5.68, 0.75], [4.28, 6.39, 8.07], [3.55, 5.19, 2.64], [4.54, 1.9, 1.48], [8.02, 8.81, 3.78], [6.0, 1.74, 4.22], [10.49, 8.08, 5.21], [1.5, 3.2, 6.11], [8.59, 8.56, 9.18], [0.86, 5.17, 3.6], [6.65, 1.72, 6.6], [6.06, 8.76, 8.26], [8.0, 8.66, 6.52], [2.72, 0.47, 2.27], [9.07, 4.6, 0.18], [10.27, 1.5, 8.84], [9.07, 5.62, 2.71], [8.82, 10.25, 1.19], [6.21, 6.57, 3.53], [10.39, 5.55, 6.0], [0.27, 8.2, 10.5], [4.47, 4.45, 4.9], [2.59, 8.13, 2.26], [3.45, 2.2, 4.22], [2.68, 1.58, 9.68], [8.84, 0.58, 6.38], [3.67, 1.12, 6.67], [5.35, 3.18, 10.11], [0.47, 10.18, 3.23], [6.53, 6.57, 9.45], [3.44, 9.48, 8.39], [1.04, 6.44, 8.52], [8.6, 0.87, 3.87], [5.32, 7.46, 1.23], [7.67, 2.35, 0.61], [3.22, 10.19, 4.48], [8.11, 7.46, 1.05], [0.78, 0.56, 5.52], [7.5, 3.87, 8.36], [6.67, 0.57, 2.07], [9.26, 3.02, 5.79], [5.73, 9.7, 5.88], [7.06, 3.87, 5.24]], "Ta": [[1.73, 8.28, 8.48], [1.24, 4.81, 7.22], [4.42, 3.86, 1.23], [10.11, 6.54, 4.2]], "Ti": [[4.46, 5.82, 6.36], [7.81, 2.02, 5.13], [3.65, 0.8, 8.44], [8.47, 1.39, 2.04], [7.54, 7.54, 8.04], [1.01, 8.86, 1.79], [1.76, 0.87, 3.91]], "Zr": [[6.65, 7.94, 5.04], [0.01, 1.87, 6.86], [8.49, 4.86, 6.68], [7.33, 4.86, 3.45], [2.52, 4.1, 4.23], [4.93, 2.62, 5.74], [1.77, 1.66, 0.94], [4.27, 7.19, 2.86], [5.69, 4.78, 8.9], [9.38, 6.69, 10.34], [4.73, 0.58, 3.14], [8.93, 2.96, 9.59], [7.02, 8.9, 1.82], [9.6, 9.79, 4.85], [9.77, 10.13, 9.82], [6.12, 1.2, 0.06], [10.32, 4.15, 1.97], [7.05, 10.46, 7.49], [3.77, 9.31, 6.12], [2.25, 5.56, 10.17], [4.96, 7.91, 9.79]]}}, "density": {"method": "The volume that VASP's r²SCAN+rVV10 gave after the learned potential's quench.", "known_error": "It was 4% from the measured density (root mean square) in 45 oxide glasses and dense films.", "g_per_cm3": 5.74}, "thermal_conductivity": {"method": "Calculated by the harmonic theory of Allen and Feldman, in r²SCAN+rVV10 without spin, by our plane-wave PAW DFT code. That relaxed the cell's atoms again at its volume, to 0.003 eV/Å, and found its force constants by perturbation theory, at 500 eV and Γ. They were interpolated to 4×4×4 wavevectors, with the long-ranged forces of the Born charges. A mode's diffusivity sums its couplings to the others by the heat flux, and we gave that sum's delta function a Gaussian's standard deviation of 1.2 meV, which is four spacings of the lower half of the modes. The modes have Bose–Einstein statistics, and the structure is frozen at every temperature. Anharmonicity, the long free paths of sound waves, any electrons' heat and a film's interfaces are left out.", "known_error": "It usually reads low, and it failed its check on films. For about 55 bulk oxide glasses at room temperature, it gave a median 0.8 of the measured value, and 0.65 to 1.1 for eight in ten. About a quarter of those were measured as diffusivities, which we multiplied by our own heat capacities. For 19 oxide and nitride films the median was 0.8 too, but that range was 0.5 to 1.6, and it predicted the changes between one laboratory's films no better than assuming none. In–Zn and In–Ga–Zn oxides read 0.45 to 0.75, and no oxide of Hf or Zr could be checked. Other temperatures are nearly unchecked, and the cold values can be much lower still, as Si₃N₄'s was at 100 K.", "at_300_k_w_per_m_k": 1.04, "along_x_y_and_z_at_300_k_w_per_m_k": [1.02, 1.07, 1.04], "by_temperature_w_per_m_k": {"100 K": 0.485, "150 K": 0.699, "200 K": 0.855, "250 K": 0.966, "300 K": 1.04, "400 K": 1.14, "500 K": 1.2, "600 K": 1.23}}, "dielectric_response": {"method": "Perturbation theory in r²SCAN+rVV10 by our DFT code, on a shifted 2×2×2 mesh, with the ions' part from the harmonic modes at Γ. One soft mode can dominate that part in a cell.", "known_error": "These weren't themselves checked against measurements. In 356 oxide cells both constants were a median 2% above those of a method in VASP, whose static constant erred by about 25% against measured oxides. That one was 1.6 to 1.8 times too high for five of nine films with much La or Zr, and only 0.4 to 0.6 of the four highest measured constants, those of Nb₂O₅, SrTa₂O₆, LaLuO₃ and a bismuth borate.", "electronic_dielectric_constant": 5.02, "static_dielectric_constant": 30.2, "mean_born_charges_e": {"O": -2.6, "Ta": 6.2, "Ti": 4.99, "Zr": 5.33}}, "run_times": ["r²SCAN+rVV10 relaxation, perturbation theory with a field and Allen–Feldman sums in our DFT code (98 atoms): 588 s on 16 vCPUs (AMD EPYC)."]}